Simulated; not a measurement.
{"material": "amorphous Sn₄₃Ga₃₉In₁₈ oxide", "family": "amorphous oxide semiconductors", "design": {"base": "Sn", "second": "In", "second_percent": 18, "third": "Ga", "third_percent": 39, "fourth": null, "fourth_percent": 0}, "nominal_atomic_percent": {"Ga": 14.36, "In": 6.63, "O": 63.17, "Sn": 15.84}, "method": "One cell of this glass, which learned potentials quenched from the melt and DFT then relaxed. One cell's values scatter about the glass's. Springs kept the hot anions from pairing. So fast a quench leaves more disorder than a real glass has, and the composition may really crystallise or unmix. VASP then calculated the cells in r²SCAN+rVV10 at one k-point, without spin. A cell counts as relaxed if no force is over 0.15 eV/Å. A learned potential proposes how the ions follow a strain or a field, and directions in which it slides are pinned. That can leave one cell's modulus a fifth too high. The moduli are Voigt's averages, an upper bound. Neighbours are counted within 1.32 times the cation's usual distance to its three nearest anions, and their means are over the cations. The mean bond length averages each kind of bond's median. The formation energy is from the elements' crystals and molecules, whose runs had their own cutoff and k-meshes, with no correction. The electrons' responses are plain r²SCAN's. The spectrum is of independent electrons on a finer mesh, with the empty bands raised by HSE06's shift. Tauc's line is fitted where α is 30,000 to 200,000 per cm, and no gap is given where it ends well below the cells' lowest transitions. The index is at 633 nm, from ε∞ in a finite field, with that spectrum's dispersion.", "check_against_measurements": {"summary": "Against measurements on dense films and bulk glasses of oxides and oxynitrides, this method's mean error, and its root-mean-square error in a change, were: density 1% low and 5% (45 cases); Young's modulus 18% low and 21% (29 cases); index 1% high and 3% (34 cases); dielectric constant κ 3% low and 37% (76 cases); Tauc gap 13% low and 23% (31 cases, and 1 with no value). Over amorphous materials of all sorts, they were 1% high and 2% for 50 bond lengths, and 1% high and 13% for 53 coordination numbers. No formation energy or thermal conductivity was compared.", "properties": {"density": {"bar": "met", "least_change_taken_as_resolved": "12%"}, "Young's modulus": {"bar": "missed, with an error in a change of 21% (23% among films), against a bar of 11% and 64% for predicting no change", "least_change_taken_as_resolved": "26%"}, "refractive index": {"bar": "missed, with an error in a change of 4.1% among films, against a bar of 3.5% and 19% for predicting no change", "least_change_taken_as_resolved": "7%"}, "dielectric constant κ": {"bar": "missed, with an error in a change of 37% (45% among films), against a bar of 15% and 90% for predicting no change", "least_change_taken_as_resolved": "57%"}, "mean bond length": {"bar": "missed, with an error in a change of 2.7% among films, against a bar of 2% and 22% for predicting no change", "least_change_taken_as_resolved": "4%"}, "mean coordination number": {"bar": "missed, with an error in a change of 13% (15% among films), against a bar of 10% and 69% for predicting no change", "least_change_taken_as_resolved": "17%"}}}, "atoms_in_the_cell": {"Ga": 15, "In": 7, "O": 65, "Sn": 16}, "density_g_per_cm3": 6.122, "youngs_modulus_gpa": 114.629, "mean_coordination": 5.316, "mean_bond_length_angstrom": 2.028, "formation_energy_ev_per_atom": -1.851, "bulk_modulus_gpa": 112.273, "shear_modulus_gpa": 43.099, "failures": [], "structure_from_the_learned_potential": {"cubic_cell_side_angstrom": 10.925, "positions_angstrom": {"Ga": [[9.385, 7.936, 5.302], [3.775, 1.554, 1.306], [0.569, 2.728, 3.468], [9.603, 4.422, 5.406], [1.396, 7.715, 2.511], [7.499, 2.203, 5.772], [5.19, 5.263, 2.179], [7.686, 3.169, 8.454], [9.416, 8.676, 1.84], [10.012, 5.497, 2.327], [1.503, 10.798, 2.667], [1.985, 7.082, 9.997], [4.076, 10.569, 5.084], [5.196, 4.343, 10.063], [6.961, 0.184, 1.699]], "In": [[9.351, 0.396, 4.124], [10.702, 4.714, 9.604], [3.95, 5.897, 7.529], [3.619, 6.922, 4.49], [3.631, 9.608, 8.482], [9.166, 0.792, 10.711], [6.465, 8.345, 6.342]], "O": [[7.576, 1.833, 3.984], [9.726, 5.53, 0.512], [2.435, 8.744, 10.862], [9.944, 6.176, 8.149], [3.394, 7.497, 8.801], [0.37, 0.917, 10.907], [5.824, 9.044, 8.192], [6.257, 5.756, 9.63], [6.916, 4.77, 1.301], [8.226, 1.687, 1.467], [7.9, 7.589, 1.623], [5.59, 1.438, 1.201], [1.293, 3.544, 10.635], [1.941, 2.759, 4.731], [6.429, 2.419, 7.219], [8.348, 3.686, 6.514], [0.268, 7.967, 9.901], [6.318, 2.852, 9.849], [10.143, 6.241, 5.348], [8.139, 7.72, 9.817], [2.99, 10.872, 1.588], [5.583, 3.649, 3.163], [7.139, 10.682, 10.682], [3.349, 5.09, 3.172], [5.507, 9.446, 4.772], [0.405, 0.413, 6.288], [0.406, 8.254, 7.021], [4.253, 4.116, 8.524], [5.655, 9.831, 2.152], [5.466, 6.717, 3.237], [8.47, 0.602, 6.069], [4.367, 4.029, 5.903], [8.547, 8.475, 6.921], [0.543, 4.282, 2.494], [1.708, 6.352, 0.893], [1.623, 7.823, 4.432], [1.508, 5.662, 8.814], [4.679, 0.731, 8.195], [2.468, 2.297, 7.671], [1.882, 10.701, 9.13], [5.026, 6.902, 6.091], [10.294, 9.445, 4.657], [7.693, 7.778, 4.621], [4.436, 1.47, 5.234], [0.193, 4.272, 6.633], [10.45, 7.255, 2.616], [3.246, 8.035, 2.581], [8.653, 4.242, 9.571], [0.696, 9.362, 1.883], [5.392, 7.743, 0.45], [9.957, 10.101, 8.895], [9.653, 9.766, 0.41], [2.335, 10.617, 4.268], [3.111, 9.682, 6.455], [8.427, 1.464, 8.859], [8.869, 4.5, 3.434], [8.219, 10.047, 2.774], [2.815, 2.687, 2.339], [10.266, 2.622, 4.887], [2.462, 5.978, 6.092], [4.203, 4.667, 0.671], [3.574, 1.921, 10.441], [0.103, 1.041, 2.901], [4.697, 10.1, 10.343], [0.007, 2.133, 8.306]], "Sn": [[4.43, 2.489, 7.184], [4.014, 9.084, 1.104], [6.419, 8.754, 10.041], [9.708, 8.113, 8.527], [3.824, 3.283, 4.176], [1.709, 1.781, 9.56], [9.74, 0.585, 7.589], [7.485, 3.256, 2.546], [7.876, 5.852, 10.748], [5.507, 1.031, 9.993], [0.699, 6.203, 6.91], [6.626, 8.322, 3.064], [2.254, 4.488, 1.331], [0.916, 2.444, 6.426], [0.697, 9.81, 10.617], [1.243, 9.467, 5.602]]}}, "structure_relaxed_by_dft": {"cubic_cell_side_angstrom": 10.911, "positions_angstrom": {"Ga": [[9.392, 7.927, 5.271], [3.776, 1.558, 1.317], [0.573, 2.727, 3.464], [9.578, 4.415, 5.404], [1.389, 7.689, 2.513], [7.466, 2.188, 5.762], [5.171, 5.271, 2.173], [7.68, 3.171, 8.43], [9.417, 8.673, 1.839], [9.976, 5.491, 2.335], [1.493, 10.788, 2.65], [1.986, 7.069, 9.985], [4.071, 10.553, 5.071], [5.192, 4.331, 10.055], [6.961, 0.183, 1.698]], "In": [[9.339, 0.407, 4.114], [10.683, 4.703, 9.582], [3.971, 5.882, 7.524], [3.618, 6.925, 4.494], [3.636, 9.593, 8.469], [9.162, 0.798, 10.693], [6.475, 8.334, 6.331]], "O": [[7.549, 1.824, 3.967], [9.719, 5.533, 0.512], [2.434, 8.73, 10.85], [9.929, 6.168, 8.127], [3.392, 7.486, 8.779], [0.383, 0.916, 10.906], [5.831, 9.03, 8.181], [6.247, 5.753, 9.598], [6.897, 4.764, 1.286], [8.229, 1.694, 1.458], [7.89, 7.576, 1.6], [5.596, 1.45, 1.218], [1.293, 3.539, 10.63], [1.938, 2.777, 4.74], [6.402, 2.402, 7.215], [8.329, 3.67, 6.523], [0.267, 7.952, 9.886], [6.324, 2.847, 9.849], [10.144, 6.223, 5.326], [8.133, 7.71, 9.786], [2.99, 10.854, 1.581], [5.563, 3.645, 3.156], [7.138, 10.666, 10.663], [3.331, 5.091, 3.171], [5.507, 9.43, 4.764], [0.405, 0.411, 6.286], [0.41, 8.239, 7.008], [4.234, 4.093, 8.521], [5.648, 9.812, 2.146], [5.461, 6.712, 3.24], [8.452, 0.593, 6.054], [4.373, 4.037, 5.904], [8.55, 8.488, 6.899], [0.534, 4.288, 2.499], [1.699, 6.351, 0.907], [1.618, 7.814, 4.438], [1.511, 5.641, 8.807], [4.672, 0.718, 8.183], [2.464, 2.271, 7.658], [1.888, 10.684, 9.123], [5.026, 6.906, 6.09], [10.289, 9.448, 4.633], [7.693, 7.751, 4.606], [4.424, 1.478, 5.216], [0.184, 4.259, 6.647], [10.418, 7.245, 2.648], [3.243, 8.031, 2.59], [8.64, 4.241, 9.564], [0.685, 9.338, 1.875], [5.378, 7.717, 0.447], [9.959, 10.088, 8.877], [9.637, 9.759, 0.396], [2.326, 10.615, 4.26], [3.106, 9.665, 6.445], [8.408, 1.457, 8.845], [8.829, 4.483, 3.435], [8.215, 10.03, 2.771], [2.787, 2.681, 2.344], [10.245, 2.613, 4.886], [2.473, 5.961, 6.088], [4.18, 4.673, 0.664], [3.584, 1.923, 10.429], [0.092, 1.045, 2.887], [4.694, 10.089, 10.339], [0.003, 2.126, 8.311]], "Sn": [[4.416, 2.482, 7.174], [4.009, 9.067, 1.108], [6.417, 8.741, 10.033], [9.701, 8.105, 8.504], [3.818, 3.294, 4.179], [1.716, 1.776, 9.554], [9.716, 0.583, 7.576], [7.45, 3.242, 2.527], [7.865, 5.855, 10.732], [5.506, 1.03, 9.978], [0.709, 6.188, 6.895], [6.627, 8.306, 3.053], [2.239, 4.483, 1.331], [0.909, 2.437, 6.425], [0.697, 9.795, 10.599], [1.241, 9.459, 5.596]]}}, "run_times": ["melt and quench on the learned potential PET-MAD-S 1.6 (with VASP's single points, to correct its pressure), 6 runs (98 to 103 atoms): 2,421 to 4,720 s each on 16 vCPUs (AMD EPYC, Intel Xeon).", "r²SCAN+rVV10 relaxation in VASP, 6 runs (98 to 103 atoms): 1,058 to 5,829 s each on 16 vCPUs (AMD EPYC).", "r²SCAN response to a field in VASP, 4 runs (98 to 103 atoms): 2,399 to 2,849 s each on 16 vCPUs (AMD EPYC).", "r²SCAN+rVV10 force constants in VASP, 4 runs (98 to 103 atoms): 1,423 to 2,100 s each on 16 vCPUs (AMD EPYC, Intel Xeon).", "r²SCAN+rVV10 elastic constants in VASP, 6 runs (98 to 103 atoms): 2,665 to 5,110 s each on 16 vCPUs (AMD EPYC, Intel Xeon).", "HSE06 levels in VASP, 4 runs (98 to 103 atoms): 285 to 810 s each on 16 vCPUs (AMD EPYC, Intel Xeon).", "r²SCAN optical spectrum in VASP, 4 runs (98 to 103 atoms): 1,877 to 2,222 s each on 16 vCPUs (AMD EPYC, Intel Xeon)."]}